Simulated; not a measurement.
{"formula": "MgGe2Se3", "space_group": "Immm", "property": "band gap", "method": {"name": "HSE06, without phonons or spin–orbit coupling, but for the values that name the coupling", "program": "dft"}, "notes": ["HSE06's band edges were sought on its k-mesh, at points where the ground state's bands lie at or near their edges, and where its own levels pointed to a narrower gap. So a place that symmetry doesn't fix is usually taken from those bands, and is only rough.", "Coordinates of k are in the reciprocal axes of the conventional cell."], "structure": {"cell": {"a": 3.962, "b": 5.588, "c": 11.849}, "sites": [["Mg", "2a", 0, 0, 0], ["Ge", "4i", 0, 0, 0.335], ["Se", "2d", 0.5, 0, 0.5], ["Se", "4j", 0.5, 0, 0.1613]], "relaxed_in": "r²SCAN", "starting_structure": "a calculated one from the Alexandria database"}, "values": {"band_gap_eV": 0.91, "gap_type": "indirect", "valence_top_at": "near k = (0, 0.58, 0)", "conduction_bottom_at": "zone-boundary point k = (0.5, 0.5, 0)", "least_direct_gap_eV": 1.08, "least_direct_gap_at": "near k = (0, 0.57, 0.05)", "band_gap_with_spin_orbit_eV": 0.89}, "ground_state": {"method": "r²SCAN", "program": "dft", "energy_above_hull_meV_per_atom": 106, "band_gap_eV": 0.69, "magnetic_order": "none"}, "notes_on_the_results": {"notes": ["The gap with spin–orbit coupling is HSE06's, less the 0.02 eV that the coupling takes from the gap in r²SCAN on this structure."], "on_the_method": {"known_error": "In our tests on 27 semiconductors to which it gave under 1 eV, HSE06 missed the measured gap by 0.2 eV on average."}}, "run_times": {"this_property": ["HSE06 single point with band energies (6 atoms, 135 k-points, bands at 11 k-points): 28 s on 16 vCPUs (AMD EPYC).", "r²SCAN+SOC single point with band energies (6 atoms, 128 k-points, with a search for the band edges over many further k-points): 16 s on 16 vCPUs (AMD EPYC).", "Together these used 12 vCPU-minutes.", "Of these, the runs added for a study of the band edges with spin–orbit coupling (methods run: r²SCAN+SOC) used 4.3 vCPU-minutes.", "A calculation may also rest on runs that weren't added for it."]}}